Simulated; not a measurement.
{"formula": "SrCaSi", "space_group": "Pnma", "property": "point defect", "of": {"defect": "N on Si's site"}, "method": {"name": "r²SCAN supercell at one k-point, searched from several starting structures in PBEsol, corrected for its size, and set against HSE06's band edges", "program": "VASP 6.6.1, with our DFT code for the band edges and the permittivity, and pydefect 0.10.1 for the correction", "known_error": "Twenty donors' levels were 0.15 eV from measured ones on average, but the seven deeper than 0.1 eV were 0.4 off and the worst 1.4; formation energies were 0.5 eV off for Schottky and Frenkel pairs, nearly all in halides, and a like calculation of neutral oxygen vacancies was 0.8 eV off."}, "notes": ["Charges from +1 to −1 were calculated, in a supercell of 48 atoms whose images lie 12.2 Å apart. There, at one mean-value k-point, away from Γ, VASP relaxed eleven defect structures with PBEsol, and then, with r²SCAN, the best at each charge that the defect held. A relaxation stops, often at its first step in the second functional, once it is predicted to gain under 4 meV more in the first or 8 meV in the second, and that gain is counted. One that runs out of steps may have up to 50 meV left. The size correction (after Kumagai and Oba) uses a static permittivity of 23 to 26 by axis.", "N₂ is taken as no richer than at 1000 K and 1 bar, and all else is at 0 K.", "Only the nearest neighbours are listed, so longer bonds may be left out."], "caution": "Some of these results are doubtful; see the notes after them.", "values": {"host_band_gap_eV": 0.86, "stable_charges": [1, 0], "transition_levels": [{"charges": "+1/0", "above_valence_band_eV": 0.68, "below_conduction_band_eV": 0.17}], "formation_energy_with_fermi_level_at_valence_band_top_eV": {"+1": 0.75, "0": 1.44}, "formation_energy_with_fermi_level_in_mid_gap_eV": 1.18, "growth_for_these_energies": {"favours_the_defect": "most", "chemical_potentials_from_elements_at_0_K_eV": {"N": -2.27, "Si": -1.43}, "in_equilibrium_with": ["elemental Sr", "solid Ca₂N from the Materials Project", "solid Ca₅Si₂N₆ from the Materials Project"]}, "unpaired_electrons": {"+1": 0, "0": 1}, "capture_of_a_carrier": {"charge_before": 0, "captures": "hole", "zero_phonon_line_eV": 0.68, "relaxation_energy_eV": 0.26, "mean_phonon_energy_meV": 30, "huang_rhys_factor": 8.7, "classical_barrier_to_nonradiative_capture_eV": 0.17, "emission_peak_if_radiative_eV": 0.42, "emission_width_at_300_K_eV": 0.29}}, "structure": {"cell": {"a": 8.098, "b": 4.933, "c": 9.097}, "sites": [["Sr", "4c", 0.0222, 0.25, 0.1794], ["Ca", "4c", 0.1475, 0.25, 0.5744], ["Si", "4c", 0.2681, 0.25, 0.895]], "relaxed_in": "r²SCAN", "starting_structure": "a measured one from the Crystallography Open Database"}, "ground_state": {"method": "r²SCAN", "program": "our DFT code", "energy_above_hull_meV_per_atom": 0, "magnetic_order": "none"}, "notes_on_the_results": {"notes": ["Aligned by the mean electrostatic potential, HSE06's valence-band top lies 0.15 eV below r²SCAN's, and its conduction-band bottom 0.01 eV above r²SCAN's, whose gap is 0.69 eV with the supercell's settings. Unless it is said below, a deep level stays put while those edges move, so its depth changes by that edge's shift.", "At a charge of +1, it has 3 Ca at 2.32 to 2.38 Å and 2 Sr at 2.55 to 2.60 Å, where Si had 4 Ca at 3.04 to 3.09 Å and 5 Sr at 3.26 to 3.58 Å (of which 4 Sr are now 4.62 to 4.78 Å away and 1 Ca is now 4.89 Å away), and lies 1.7 Å off the site. At a charge of 0, with one unpaired electron and 37% of the atoms' spin on one N, it has 3 Ca at 2.30 to 2.35 Å and 2 Sr at 2.48 to 2.51 Å, where Si had 4 Ca at 3.04 to 3.09 Å and 5 Sr at 3.26 to 3.58 Å (of which 4 Sr are now 4.71 to 4.85 Å away and 1 Ca is now 5.04 Å away), and lies 1.9 Å off the site.", "At a charge of 0 the defect can capture a hole from the valence-band top, which frees 0.68 eV. The atoms then move, by 1.9 amu^½ Å in mass-weighted distance, and give 0.26 eV to phonons, so the emission peaks at 0.42 eV. Of that relaxation, 0.07 eV is the correction for the cell's size, mostly for the ions' polarisation beyond it. The motion and its forces are only those within the cell. By the forces that set off that motion, the phonons' mean energy is 30 meV, and so the Huang–Rhys factor is 8.7. That makes the band 0.21 eV wide at half its height in the cold, and 0.29 eV at 300 K. The two states' parabolas cross 0.17 eV up, which is the classical barrier to capture without light. Any error in HSE06's gap passes into these energies. Stiff modes rule the phonons' mean energy, so the Huang–Rhys factor is a lower bound. In our tests in GaN, this method's emission peaks were 0.15 to 0.9 eV too low.", "With the Fermi level at the valence-band top, the formation energy is 3.40 eV at a charge of −1. By these runs that charge is never stable, and in a larger cell the defect may not keep it.", "The remaining notes are on the crystal's structure and ground state.", "At its size, the gap in r²SCAN is typically 20 to 40% too narrow, by our tests, and can be under half the real one."]}, "run_times": {"this_property": ["Our DFT code, r²SCAN single point (12 atoms, 45 k-points): 8 s on 4 vCPUs (AMD EPYC).", "Our DFT code, HSE06 single point with band energies (12 atoms, 54 k-points, bands at 3 k-points): 2.5 min on 16 vCPUs (AMD EPYC).", "Our DFT code, r²SCAN single point with band energies (12 atoms, 54 k-points, bands at 4 k-points): 9 s on 4 vCPUs (AMD EPYC).", "Our DFT code, r²SCAN DFPT Γ-point phonons, permittivity and Born charges with their ground state (12 atoms, 108 k-points, 500-point k-mesh for the density and further k-points of its own for the field's response): 2.3 min on 16 vCPUs (AMD EPYC).", "pydefect, finite-size charge corrections, 12 runs: 2 to 3 s each on 4 vCPUs (AMD EPYC), summing to 30 s.", "Its runs, timed or not, include those on the perfect crystal, and any on an element, but not those behind its hull of competing phases."]}}